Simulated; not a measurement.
{"formula": "MgMn2Pd5", "space_group": "I4/mmm", "property": "relaxed structure and formation energy", "method": {"name": "r²SCAN", "program": "dft", "known_error": "On magnetic metals in our tests, it missed measured formation enthalpies by 0.08 eV per atom and volumes by 2% on average. Its competing phases and elements may have used any of our builds. Put on one zero, their energies agreed within 0.13 meV per atom in nine of ten, but about one magnetic run in fifty ended in another state."}, "notes": ["A learned potential took the relaxation's first steps, and DFT finished it. No distortion of lower symmetry was looked for, except any that an order of spins or orbitals brings, so the crystal may be unstable against one.", "The hull is built from a list of measured and predicted phases of these elements, in the same method. Most of those were relaxed by a learned potential and then loosely by DFT, which in a few left the potential's cell as it was.", "In our tests the cohesive energies of 22 transition metals missed by 0.4 eV per atom on average, and a compound carries its elements' errors in proportion.", "The states at the Fermi level are averaged over about 0.1 eV.", "A label such as Pd1 counts that element's sites, in the structure's order.", "The formation energy is relative to hcp Mg, antiferromagnetic δ-Mn (lower in r²SCAN than its usual form) and fcc Pd (ferromagnetic in r²SCAN, unlike the real metal; the moments lower that metal by about 10 meV per Pd atom).", "Our list of phases has no other structure of this formula, so none was compared.", "r²SCAN can give a metal moments that are too large, or that the real one lacks, and can choose the wrong order."], "values": {"formation_energy_eV_per_atom": -0.524, "energy_above_hull_meV_per_atom": 7, "cohesive_energy_eV_per_atom": 4.11, "band_gap_eV": 0.0, "states_at_fermi_level_per_eV_per_atom": 0.26, "unenhanced_sommerfeld_coefficient_mJ_per_K2_per_mol_of_atoms": 0.62, "density_g_per_cm3": 9.21, "volume_Å3_per_atom": 15.02, "magnetic_order": "antiferromagnetic", "kind_of_order_is_decided_in_this_method": true, "net_moment_μB_per_formula_unit": 0.0, "dimensions_of_bonding": 3, "is_polar": false, "nearest_neighbours_Å": {"Mn–Pd": 2.66, "Mg–Pd": 2.79, "Pd–Pd": 2.79}, "neighbours": {"Mg": "12 Pd (8 at 2.79 and 4 at 2.88 Å) [cuboctahedron]", "Mn": "8 Pd (4 at 2.66 and 4 at 2.67 Å) and 4 Mn at 2.88 Å [cuboctahedron]", "Pd1": "8 Pd at 2.79 Å and 4 Mg at 2.88 Å [cuboctahedron]", "Pd2": "4 Mn (2 at 2.66 and 2 at 2.67 Å), 2 Mg at 2.79 Å and 6 Pd (2 at 2.79 and 4 at 2.88 Å) [cuboctahedron]"}, "shortest_distances_of_other_pairs_Å": {"Mg–Mn": 3.62}, "lowest_mixture_of_other_formulas": [{"formula": "Mn7Pd9", "space_group": "I4/mmm", "share_of_atoms": 0.4, "formation_energy_eV_per_atom": -0.521, "structure_is_from": "the Materials Project"}, {"formula": "MgPd2", "space_group": "Pnma", "share_of_atoms": 0.375, "formation_energy_eV_per_atom": -0.587, "structure_is_from": "the Materials Project"}, {"formula": "MnPd2", "space_group": "Pnma", "share_of_atoms": 0.225, "formation_energy_eV_per_atom": -0.454, "structure_is_from": "the Materials Project"}], "energy_above_that_mixture_meV_per_atom": 7}, "structure": {"cell": {"a": 4.069, "c": 14.515}, "sites": [["Mg", "2a", 0, 0, 0], ["Mn", "4e", 0, 0, 0.2494], ["Pd", "2b", 0, 0, 0.5], ["Pd", "8g", 0, 0.5, 0.1312]], "relaxed_in": "r²SCAN", "before_relaxation": {"source": "a calculated one from the Alexandria database", "space_group": "I4/mmm", "cell": {"a": 4.134, "c": 14.484}, "sites": [["Mg", "2a", 0, 0, 0], ["Mn", "4e", 0, 0, 0.2502], ["Pd", "2b", 0, 0, 0.5], ["Pd", "8g", 0, 0.5, 0.1326]]}}, "notes_on_the_results": {"notes": ["Its electrons could fill whole bands, but these overlap the next by at least 1.07 eV."]}, "run_times": {"relaxation_and_ground_state": ["The learned potential PET-OMat, first guess at the structure, which DFT may not use (8 atoms): 9 s on 4 vCPUs (AMD EPYC).", "r²SCAN single point, 9 runs (spin-polarised): from 7 s (8 atoms, 72 k-points) to 42 s (8 atoms, 800 k-points) on 4 vCPUs (AMD EPYC), summing to 3.2 min.", "r²SCAN single point, 4 runs (16 atoms, spin-polarised, light settings): from 12 s (200 k-points) to 23 s (288 k-points) on 16 vCPUs (AMD EPYC), summing to 72 s.", "r²SCAN relaxation, 3 runs (spin-polarised): from 17 s (8 atoms, 400 k-points, 8 steps) to 17 s (16 atoms, 243 k-points, 7 steps) on 16 vCPUs (AMD EPYC), summing to 51 s.", "r²SCAN single point with band energies (8 atoms, 800 k-points, bands at 172 k-points, spin-polarised): 34 s on 16 vCPUs (AMD EPYC).", "Together these used 55 vCPU-minutes."]}}